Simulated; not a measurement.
{"formula": "Ca3GaAs3", "space_group": "Pnma", "property": "lattice thermal conductivity", "of": {"temperature_K": 300}, "method": {"name": "the phonons' Boltzmann equation with three-phonon, four-phonon and isotope scattering, and wave-like tunnelling between branches, on forces from r²SCAN", "program": "The DFT code, phono3py 4.13 and FourPhonon 1.3, with our own scripts for the force constants", "known_error": "In our test of r²SCAN near 300 K on 44 crystals that are bonded in three dimensions, it lay typically 13% above single crystals' measured values and 50% above polycrystals', and one in ten was off by a factor of 2."}, "notes": ["The crystal is taken as perfectly ordered, and any mixing of its elements on one kind of site, as in a solid solution, would usually lower the conductivity, and greatly if their masses differ widely.", "The conductivity is a mean over directions, for the perfect lattice as it is at 0 K, whether or not that survives to this temperature.", "The force constants were fitted to the forces in 50 randomly displaced supercells, with Born charges found by perturbation theory with r²SCAN.", "The strongest bonds set the cubic forces' share, which says little of a loosely held atom.", "The carriers' medians are weighted by the heat that each mode carries, and that of the free path needn't be the product of the other two. These medians follow whichever modes still carry the heat, so more scattering can raise them.", "The carriers' speed along a direction is only its part that way, and the figures that name no direction are of the mean.", "Branches are counted from the lowest at each wavevector.", "The phonons' mesh has 195 wavevectors, and a listed mode's share of the heat is that of all its equivalent wavevectors together. The modes nearest Γ also stand for the longer waves that the mesh misses, so their shares, and those of the lowest frequencies, depend on the mesh.", "Tunnelling between branches is in the conductivity, and is left out of the shares of the heat and of the medians.", "An element's sites are numbered in the order in which the structure lists them.", "Wavevectors q are in the reciprocal axes of the conventional cell."], "values": {"conductivity_W_per_m_K": 2.0, "conductivity_by_axis_W_per_m_K": {"a": 1.5, "b": 3.1, "c": 1.3}, "isotopically_pure_conductivity_W_per_m_K": 2.0, "conductivity_in_100_nm_grains_W_per_m_K": 1.6, "conductivity_by_axis_within_one_100_nm_grain_W_per_m_K": {"a": 1.2, "b": 2.5, "c": 1.0}, "frequency_below_which_heat_is_carried_in_100_nm_grains_cm-1": {"50%": 62, "90%": 140}, "percent_of_heat_by_the_lowest_three_branches_in_100_nm_grains": 43, "lattice_thermal_diffusivity_mm2_per_s": 1.2, "isochoric_heat_capacity_MJ_per_m3_K": 1.6, "heat_carriers": {"median_free_path_nm": 14, "median_speed_km_per_s": 2.2, "median_lifetime_ps": 6.3, "percent_of_heat_capacity_that_carries_half_the_heat": 1.3}, "heat_carriers_along_the_best_direction": {"median_speed_km_per_s": 1.7, "median_lifetime_ps": 5.5, "percent_of_heat_capacity_that_carries_half_the_heat": 1.4}, "heat_carriers_along_the_worst_direction": {"median_speed_km_per_s": 2.0, "median_lifetime_ps": 8.7, "percent_of_heat_capacity_that_carries_half_the_heat": 0.27}, "frequency_below_which_heat_is_carried_cm-1": {"50%": 53, "90%": 125}, "percent_of_heat_by_frequency_cm-1": {"0 to 20": 6, "20 to 40": 30, "40 to 60": 21, "60 to 80": 17, "80 to 100": 8, "100 to 120": 7, "120 to 140": 3, "140 to 160": 2, "160 to 180": 2, "over 180": 4}, "percent_of_heat_by_branch": {"1": 19, "2": 18, "3": 15, "4": 6, "5": 5, "6": 2, "7 to 84": 34}, "modes_that_carry_the_most_heat": [{"branch": 3, "at": "q = (0, 1/13, 0)", "equivalent_wavevectors": 2, "frequency_cm-1": 32, "speed_km_per_s": 5.1, "lifetime_ps": 31, "percent_of_heat": 4.7}, {"branch": 3, "at": "q = (1/5, 1/13, 0)", "equivalent_wavevectors": 4, "frequency_cm-1": 40, "speed_km_per_s": 4.7, "lifetime_ps": 12, "percent_of_heat": 2.6}, {"branch": 3, "at": "q = (1/5, 0, 0)", "equivalent_wavevectors": 2, "frequency_cm-1": 24, "speed_km_per_s": 4.3, "lifetime_ps": 24, "percent_of_heat": 2.2}, {"branch": 1, "at": "q = (1/5, 1/13, 0)", "equivalent_wavevectors": 4, "frequency_cm-1": 22, "speed_km_per_s": 2.6, "lifetime_ps": 31, "percent_of_heat": 2.1}, {"branch": 5, "at": "q = (1/5, 1/13, 1/3)", "equivalent_wavevectors": 8, "frequency_cm-1": 53, "speed_km_per_s": 3.7, "lifetime_ps": 6.9, "percent_of_heat": 2.1}, {"branch": 2, "at": "q = (1/5, 1/13, 1/3)", "equivalent_wavevectors": 8, "frequency_cm-1": 33, "speed_km_per_s": 2.6, "lifetime_ps": 13, "percent_of_heat": 1.9}, {"branch": 3, "at": "q = (0, 0, 1/3)", "equivalent_wavevectors": 2, "frequency_cm-1": 36, "speed_km_per_s": 4.0, "lifetime_ps": 11, "percent_of_heat": 1.7}, {"branch": 1, "at": "q = (1/5, 0, 0)", "equivalent_wavevectors": 2, "frequency_cm-1": 15, "speed_km_per_s": 2.8, "lifetime_ps": 42, "percent_of_heat": 1.6}], "heat_capacity_weighted_anharmonic_linewidth_percent_of_frequency": 1.5, "cubic_forces_at_classical_thermal_displacements_percent_of_harmonic": 19, "four_phonon_percent_of_heat_carrying_phonons_scattering": 6, "tunnelling_percent_of_conductivity": 12}, "structure": {"cell": {"a": 12.216, "b": 4.192, "c": 13.42}, "sites": [["Ca", "4c", 0.0647, 0.25, 0.1084], ["Ca", "4c", 0.2733, 0.25, 0.2847], ["Ca", "4c", 0.3526, 0.25, 0.9991], ["Ga", "4c", 0.0625, 0.25, 0.7025], ["As", "4c", 0.0421, 0.25, 0.3506], ["As", "4c", 0.1057, 0.25, 0.8864], ["As", "4c", 0.2483, 0.25, 0.6225]], "relaxed_in": "r²SCAN", "starting_structure": "a calculated one from the Materials Project"}, "ground_state": {"method": "r²SCAN", "program": "dft", "energy_above_hull_meV_per_atom": 0, "magnetic_order": "none"}, "notes_on_the_results": {"notes": ["The conductivity would be 6% higher without four-phonon scattering, and 1% lower in the relaxation-time approximation.", "Our own correction for the longest sound waves, which phono3py's mesh samples poorly, gives 11% of the conductivity.", "The grains' walls are taken to scatter every phonon. The conductivity in grains includes 0.24 W/(m K) of tunnelling, which was calculated again with the walls' scattering added to the modes' widths. The values by axis within one grain include tunnelling.", "Tunnelling isn't calculated again for the mean values without four-phonon scattering and with one isotope of each element, but is held at 0.24 W/(m K).", "By the fitted force constants, the lowest optical mode at Γ is 51 cm⁻¹, moving the atoms mostly along a, with 57% of its kinetic energy on As (25% on As2 and 17% on As3), 24% on Ca (11% on Ca1 and 11% on Ca2) and 18% on Ga; and the lowest mode of the waves that double the cell, at q = (0, 0, 1/2), is 34 cm⁻¹, moving the atoms mostly along a, with 55% of its kinetic energy on As (19% on As2 and 18% on As3), 28% on Ca and 17% on Ga. Under 40 cm⁻¹ the fit can be off by tens of cm⁻¹, and can hide a weak instability. A mode can be low because its atoms are heavy, so these shares needn't show which atom is held most loosely.", "A separate calculation of its harmonic spectrum, by frozen waves, found no imaginary mode at its own wavevectors.", "The remaining notes are on the crystal's structure and ground state.", "At its size, the gap in r²SCAN is typically 20 to 40% too narrow, by our tests, and can be under half the real one."]}, "run_times": {"this_property": ["Drawing of randomly displaced supercells: 2 s on 4 vCPUs (Intel Xeon).", "r²SCAN single point, 50 runs: from 53 s (84 atoms, 4 k-points) to 5.6 min (112 atoms, 4 k-points) on 4 vCPUs, summing to 2.0 h.", "r²SCAN single point, 2 runs (140 atoms, 2×2×2 k-mesh): 68 s to 1.9 min each on 16 vCPUs (AMD EPYC).", "r²SCAN single point, 2 runs (140 atoms, 2×2×2 k-mesh): 5 s each on one H100 GPU.", "r²SCAN DFPT permittivity and Born charges with their ground state (28 atoms, 81 k-points, 216-point k-mesh for the density and further k-points of its own for the field's response): 4.3 min on 16 vCPUs (AMD EPYC).", "phono3py and FourPhonon, phonon Boltzmann transport with three-phonon scattering and randomly sampled four-phonon processes, after a fit of force constants to given forces (28 atoms, 195 three-phonon q-points): 15 min on 16 vCPUs (AMD EPYC).", "Together these used 14 vCPU-hours and 10 s of an H100."]}}